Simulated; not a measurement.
{"formula": "CuCl2", "space_group": "C2/m", "property": "relaxed structure and ground state", "method": {"name": "BEEF-vdW", "program": "VASP 6.6.1", "in_general": "The crystal is relaxed with density functional theory in VASP, a plane-wave PAW code, using BEEF-vdW, a nonlocal van der Waals functional that was trained on molecules, solids and surfaces, with spin. DFT starts from a learned potential's guess (PET-MAD or PET-OMat) where that lies near the starting structure, and from the starting structure too where the guess goes far. A few collinear magnetic orders are tried wherever a moment survives, and the relaxation keeps the starting symmetry unless such an order lowers it. All this is at 0 K, for perfectly ordered crystals, without zero-point energy, spin–orbit coupling or a Hubbard U. VASP gives the energies, forces and stresses, and our own optimiser moves the atoms and the cell, with the stress corrected for the finite cutoff."}, "caution": "Some of these results are doubtful; see the notes after them.", "values": {"volume_Å3_per_atom": 25.88, "density_g_per_cm3": 2.88, "formation_energy_eV_per_atom": -0.642, "band_gap_eV": 0.62, "least_direct_gap_eV": 0.71, "magnetic_order": "antiferromagnetic", "net_spin_moment_μB_per_formula_unit": 0.0, "largest_atomic_spin_moment_μB": 0.48}, "structure": {"cell": {"a": 7.806, "b": 3.341, "c": 7.287, "beta": 125.2}, "sites": [["Cu", "2a", 0, 0, 0], ["Cl", "4i", 0.2774, 0, 0.7675]], "relaxed_in": "BEEF-vdW", "starting_structure": "a measured one from the Crystallography Open Database", "before_relaxation": {"space_group": "C2/m", "cell": {"a": 6.904, "b": 3.299, "c": 6.635, "beta": 119.5}, "sites": [["Cu", "2a", 0, 0, 0], ["Cl", "4i", 0.2754, 0, 0.7706]]}}, "measured": ["Measured at an unlisted temperature: a = 6.904 Å, b = 3.299 Å, c = 6.635 Å and β = 119.50° (Burns and Hawthorne, American Mineralogist 78, 187, 1993; COD 9001506). The relaxed volume is 18.1% larger. In the measured cell, the relaxed fractional coordinates put every atom within 0.03 Å of its measured place."], "notes_on_the_results": {"notes": ["Relaxed CuCl₂: space group C2/m, 3 atoms in the primitive cell, 25.88 Å³ per atom, 2.88 g/cm³", "Neighbours: Cu has 4 Cl at 2.30 Å [CuCl₄ square, angles 87 to 93°]. Cl has 2 Cu at 2.30 Å (93° apart). The shortest Cu–Cu distance is 3.34 Å.", "The strongest bonds, judged by their lengths, form chains, and the shortest contact between those is Cu–Cl at 3.43 Å.", "Formation energy: −0.642 eV per atom, from fcc Cu (space group Fm-3m) and Cl₂ molecules.", "Magnetism: antiferromagnetic, with no net moment. Spins are opposed in half of the Cu–Cu pairs at 3.34 Å and in 3/4 at 4.25 Å. The moments within atomic spheres, whose radii are about 0.4 of each atom's shortest bond and so grow with it, are Cu ±0.48; Cl ±0.18 and 0.00 μB.", "This is the lowest state found from 14 collinear starts. On the structure relaxed from parallel spins, rougher runs with fewer k-points give the states these energies in meV per Cu, by the share of Cu–Cu pairs that are opposed: this order (half at 3.36 Å, 3/4 at 4.19 Å and 3/4 at 6.23 Å), −19.5; half at 3.36 Å, 3/4 at 4.19 Å and 1/4 at 6.23 Å, −19.2; half at 3.36 Å, 1/4 at 4.19 Å and 3/4 at 6.23 Å, −18.4; none at 3.36 Å, none at 4.19 Å and all at 6.23 Å, −4.9; parallel, 0; all at 3.36 Å, half at 4.19 Å and half at 6.23 Å, +10.5. With each relaxed and with the full k-points, this state lies 21 meV per Cu below parallel spins. The list leaves out further states, from −4.7 up.", "By our own fit to the orders' energies, the couplings compete. So a non-collinear order, which this search leaves out, is likely to be lower.", "This order strains the crystal by up to 0.5% and shifts atoms by up to 0.02 Å, which is averaged out in the structure above.", "Band gap (BEEF-vdW): 0.62 eV, indirect. The least direct gap is 0.71 eV. That is in the zone of the magnetic cell, which is 4 times as large as the crystal's primitive cell and folds its bands."]}, "run_times": {"this_calculation": ["VASP, BEEF-vdW single point, 23 runs: from 12 s (3 atoms, 120 k-points, light settings) to 3.5 min (12 atoms, 48 k-points, spin-polarised, light settings) on 16 vCPUs, summing to 26 min.", "The learned potential PET-OMat, finite-difference Hessian to precondition DFT's relaxation, 7 runs: from 5 s (3 atoms) to 9 s (6 atoms) on 4 vCPUs, summing to 49 s.", "VASP, BEEF-vdW relaxation, 7 runs (spin-polarised): from 94 s (3 atoms, 144 k-points, 3 steps) to 16 min (12 atoms, 96 k-points, 3 steps) on 16 vCPUs (AMD EPYC), summing to 46 min.", "VASP, BEEF-vdW single point with band energies (12 atoms, 96 k-points, bands at 374 k-points, spin-polarised): 17 min on 16 vCPUs (AMD EPYC).", "Together these used 24 vCPU-hours."]}}